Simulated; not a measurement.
{"formula": "Hf3Fe4P4", "space_group": "Immm", "property": "magnetic ordering temperature, exchange couplings and magnons", "method": {"name": "r²SCAN linear response, with a classical Monte Carlo", "program": "The DFT code and UppASD 6.0.2"}, "notes": ["The spins are turned slightly, with all the electrons free to relax, and the energy is mapped on E = −Σ J e·e over pairs of unit vectors, so a positive J favours parallel spins.", "The Curie–Weiss temperature is much rougher than an ordering temperature, and can have the wrong sign where couplings compete.", "A coupling's neighbours are the number of such pairs that an atom of its first site has, on average.", "An element's sites are numbered as they come in the structure.", "The values leave out spin–orbit coupling.", "The remaining notes are on the crystal's structure and ground state.", "r²SCAN puts the magnetic metals Cr, Fe and Co too low in energy beside many of their compounds, so one that has been made can seem unstable, most of all where that element is among its competing phases.", "r²SCAN can give a metal moments that are too large, or that the real one lacks, and can choose the wrong order."], "caution": "Some of these results are doubtful; see the notes after them.", "structure": {"cell": {"a": 3.502, "b": 6.996, "c": 12.439}, "sites": [["Hf", "2a", 0, 0, 0], ["Hf", "4j", 0.5, 0, 0.3812], ["Fe", "8l", 0, 0.3032, 0.3234], ["P", "4h", 0, 0.2127, 0.5], ["P", "4i", 0, 0, 0.2223]], "relaxed_in": "r²SCAN", "starting_structure": "a calculated one from the Alexandria database"}, "values": {"curie_temperature_K": 285, "mean_field_temperature_K": 670, "curie_weiss_temperature_K": 670, "model_keeps_the_order": true, "magnon_bandwidth_meV": 304, "mean_spins_with_what_they_induce_μB": {"Fe": 1.97}, "chief_couplings": [{"pair": "Fe–Fe", "distance_Å": 2.64, "neighbours": 2, "J_meV": 55.0}, {"pair": "Fe–Fe", "distance_Å": 2.75, "neighbours": 1, "J_meV": 10.4}, {"pair": "Fe–Fe", "distance_Å": 3.5, "neighbours": 2, "J_meV": 15.5}, {"pair": "Fe–Fe", "distance_Å": 4.32, "neighbours": 4, "J_meV": 5.9}, {"pair": "Fe–Fe", "distance_Å": 4.46, "neighbours": 2, "J_meV": 11.8}, {"pair": "Fe–Fe", "distance_Å": 5.5, "neighbours": 2, "J_meV": -9.5}, {"pair": "Fe–Fe", "distance_Å": 5.62, "neighbours": 2, "J_meV": -5.7}, {"pair": "Fe–Fe", "distance_Å": 5.62, "neighbours": 2, "J_meV": -3.1}, {"pair": "Fe–Fe", "distance_Å": 6.11, "neighbours": 1, "J_meV": 9.5}]}, "ground_state": {"method": "r²SCAN", "program": "dft", "energy_above_hull_meV_per_atom": 72, "magnetic_order": "ferromagnetic", "kind_of_order_is_decided_in_this_method": false}, "notes_on_the_results": {"notes": ["In this calculation it is a metal. The moment on Hf2 (0.19 μB) counts as induced, and not as a spin. Induced moments are by Hirshfeld's partitioning.", "All of one atom's couplings add up to: Fe +173 meV. The model fades them out between 12 and 24 Å, and each sum is of the faded ones, though the chief couplings are given whole.", "This order isn't quite stable in the model, but cooling it in UppASD finds nothing that is lower by a thousandth of its energy. But the DFT code, with all the couplings that its k-mesh gives and none faded out, warned that the order is unstable. So it is doubtful that the order holds, though the model keeps it.", "Couplings that oppose this order cancel 39% of those that favour it. The Monte Carlo's figure is sensitive to errors in that share.", "The magnons are from linear spin-wave theory without anisotropy, and some spins twist almost freely, at least in one direction, so no stiffness is given for the long waves. The higher magnons would be broadened by the electrons' spin flips.", "The response is on a k-mesh of 640 points, with a smearing of 0.1 eV.", "A metal's distant couplings converge slowly. In our test on 142 metals of up to 16 atoms, by the force theorem, a k-mesh 1.5 times as fine, with the couplings faded out by 36 Å, changed the mean-field temperature by a median 1%. It changed those stiffnesses and magnon speeds that we would give as values by a median 3%, and one in ten by over 14%, and it reversed the order's stability against small turns in 9 of the metals.", "The remaining notes are on the crystal's structure and ground state.", "The magnetic order is undecided, since the lowest states are too close to rank with confidence."]}, "run_times": {"this_property": ["r²SCAN single point (11 atoms, 120 k-points, spin-polarised, light settings): 18 s on 4 vCPUs (AMD EPYC).", "r²SCAN single point with exchange couplings (11 atoms, 640 k-points, spin-polarised): 19 min on 8 vCPUs (Intel Xeon).", "UppASD, classical Heisenberg Monte Carlo temperature scan with the model's ground state and spin waves (4 spins and 3,020 couplings per cell, supercells of some thousands of spins): 6.2 min on 4 vCPUs (AMD EPYC).", "Together these used 3.0 vCPU-hours."]}}